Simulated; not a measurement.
{"formula": "TlSrMnBr5", "space_group": "C2/c", "property": "magnetocrystalline anisotropy and orbital moments", "method": {"name": "r²SCAN with spin–orbit coupling, in the projected form, by second variation", "program": "dft", "known_error": "On insulators with first-row d³ or high-spin d⁵ ions in our tests, it missed the measured anisotropy by up to 0.35 meV per magnetic atom. On eight of those in the DFT code, second variation missed by up to 0.13 meV, which was half of that crystal's measured value, and gave the wrong sign for one with a tiny anisotropy. r²SCAN has no unique form for spins that can tilt. On 60 random magnets with small cells, in the DFT code but with older PAW data and coarser k-meshes, the spin–orbit part in its multicollinear form, which we trust less, differed from the projected form's by a median of 21%, and had the other sign for 6. In the projected form, second variation came within 10% of self-consistent runs for 56 of the 58 of those that had both."}, "notes": ["These values belong to the calculated collinear order, which may well not be the real one, and another order would have others.", "With so heavy an element, second variation can be a third off a self-consistent result.", "The anisotropy is for 0 K, and includes the dipolar energy. We haven't tested the orbital moments against measurements.", "An element's sites are numbered as they come in the structure.", "The remaining notes are on the crystal's structure and ground state.", "In our tests on five chlorides and bromides, the gap in r²SCAN with a U was up to 1.5 eV too narrow.", "With spin–orbit coupling a gap in r²SCAN+U+rVV10 is usually too narrow, so it needn't be nearer the real one than the gap without.", "r²SCAN+U+rVV10 can choose the wrong magnetic order, or give one to a crystal that really has none."], "caution": "Some of these results are doubtful; see the notes after them.", "structure": {"cell": {"a": 9.415, "b": 12.825, "c": 10.271, "beta": 112.03}, "sites": [["Tl", "4e", 0, 0.3559, 0.25], ["Sr", "4a", 0, 0, 0], ["Mn", "4e", 0, 0.6798, 0.25], ["Br", "4e", 0, 0.109, 0.25], ["Br", "8f", 0.1364, 0.2089, 0.6326], ["Br", "8f", 0.1702, 0.4311, 0.952]], "relaxed_in": "r²SCAN+U+rVV10 (U = 1.7 eV on Mn)", "starting_structure": "a calculated one from the Alexandria database"}, "values": {"anisotropy_constant_MJ_per_m3": 0.041, "anisotropy_energy_meV_per_magnetic_atom": 0.073, "easy_axis": "[1 0 0.11]", "hard_axis": "[0.29 0 1]", "direction_is_clear_of_the_known_error": false, "orbital_moments_μB": {"spins along [1 0 0.11]": {"Mn": 0.014}, "spins along b": {"Mn": 0.013}}}, "ground_state": {"method": "r²SCAN+U+rVV10", "program": "dft", "energy_above_hull_meV_per_atom": 90, "magnetic_order": "antiferromagnetic", "kind_of_order_is_decided_in_this_method": false}, "notes_on_the_results": {"notes": ["In the calculated order, spins are opposed in all of the Mn–Mn pairs at 5.80 Å and in all at 6.90 Å. The real crystal's pattern can be another.", "Spin–orbit coupling is added to the collinear state by second variation. In r²SCAN the spin moments within atomic spheres are Mn ±4.38, Br2 ±0.03, Br3 ±0.03 μB. This calculation leaves out the U, so its moments and gap differ from the ground state's. Without spin–orbit coupling, and on a rough k-mesh, the gap is about 3.9 eV.", "The easiest direction comes out as [1 0 0.11]. Spins along b cost 0.073 meV per magnetic atom more, and along [0.29 0 1], the hardest, 0.134. The barrier between the first two is K = 0.041 MJ/m³. In our tests on insulators semilocal functionals have missed by as much as this K, so which direction is easiest is in some doubt.", "In meV per magnetic atom, the energy along b less that along [1 0 0.11] is made of +0.076 from spin–orbit coupling in second variation and −0.003 from the dipolar fields between the atoms (without a sample's shape). Half the change in each element's spin–orbit energy is Tl +0.003, Sr +0.001, Mn +0.053, Br +0.019. That splits what two elements cause together equally between them, and would add up to the first part if second order were exact.", "Orbital moments are means over a site's atoms, projected on orthogonalised (Löwdin) atomic orbitals, in second variation, and positive where parallel to the atom's spin.", "The dipolar part is summed over the spin density of the run without spin–orbit coupling. It leaves out each atom's field on itself, taking an atom to be all the points that lie nearest to it. With touching spheres as the atoms, it would be −0.002 meV per magnetic atom, in place of −0.003.", "In its projected form, r²SCAN sees the spin density only along the direction that is being tested, so a tilt of the spins away from that direction has no exchange field.", "The finest k-mesh has 144 points, with a smearing of 0.05 eV. The directions are compared by their free energies at that smearing. The PAW data and the cutoff, of 528 eV, are the defaults of the DFT code.", "The remaining notes are on the crystal's structure and ground state.", "The magnetic order is undecided, since the lowest states are too close to rank with confidence.", "The gap depends on the order: in r²SCAN+U+rVV10 and on the same k-points, another state, with a net moment of 5.0 μB per formula unit, has a gap that is 0.07 eV narrower."]}, "run_times": {"this_property": ["r²SCAN single point (16 atoms, 18 k-points, spin-polarised): 66 s on 4 vCPUs (Intel Xeon).", "NumPy and SciPy, dipolar sum over the spin density: 49 s on 4 vCPUs (Intel Xeon).", "r²SCAN single point with force-theorem magnetic anisotropy, continued from the converged state, 2 runs (16 atoms, 18 k-points, spin-polarised): 2.9 min and 9.4 min (144-point k-mesh for the non-self-consistent bands) on 4 vCPUs (Intel Xeon).", "Together these used 57 vCPU-minutes."]}}